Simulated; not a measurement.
{"step": "AlH2I* → AlH2* + I*", "face": "NiAl(110)", "about": "Part of a network of reactions for the thermal atomic layer deposition of NiAl on itself. The slab was cut from the crystal at rev-vdW-DF2's lattice (a = 2.881 Å), and is 6.2 Å thick, with its lowest 50% of atoms held and Al and Ni outermost. In rev-vdW-DF2 it had the lowest surface energy of 8 endings of 5 low-index faces that aren't polar, each in its smallest cell, at chemical potentials midway between those of the film's equilibria with its two neighbouring solids. In rev-vdW-DF2's tests of this slab with Cl, CO and an adatom, a finer k-mesh than the energies' moved an energy of adsorption by up to 0.02 eV (1.2%), a wider cell (where the site was the same) by 0.01 eV (1.1%), and more held layers by 0.04 eV (2.9%), where the percentages are of those energies' mean size.", "method": "Plane-wave PAW DFT in our DFT code. rev-vdW-DF2 made the structures and vibrations, from starts that learned potentials proposed, and r²SCAN+rVV10, optB88-vdW and RPBE are single points on those structures. optB88-vdW is close kin to rev-vdW-DF2, so their agreement shows little, and RPBE has no dispersion, so it binds large fragments too weakly. A star marks what is adsorbed. Each fragment is alone in its cell on a clean face, where a film that grows is crowded and rough. Energies are electronic, with no zero-point energy unless they say so. The slab is Al32Ni32, with its lowest 32 atoms held, in a cell of 0.94 nm² by 22.5 Å, with a dipole correction. Its k-mesh is 2×2 shifted for structures and 3×3 for energies, which are extrapolated from a Gaussian smearing of 0.2 eV. Each energy had a search for lower electronic states. rev-vdW-DF2's also tested for a magnet, and the other methods have spin only where it found one. Wavenumbers are with the slab held still, so by the reduced mass the stretch of a bond to one of its atoms is too low, by up to about half where that atom is much the lighter. Reactants and products are each at their lowest found, and apart, from runs that aren't among those timed here. Free molecules and solids were relaxed in rev-vdW-DF2 too, in cells and meshes of their own, and each method has one cutoff for them and the slab. Atoms count as bonded within 1.22 times the sum of their covalent radii plus 0.1 Å, and hollows of different stacking aren't told apart.", "search": "The learned potential PET-MAD began 18 scans and 40 guesses with the bonds half made, and refined the lowest, which it also tried at 24 other places. Another learned potential climbed from 32 copies of the lowest tops. DFT tried 3 of the lowest paths, and a lower one may exist. Moves between sites and conformers are taken to be faster than the step. One calculator jumped between all these structures, which is the likely cause of any warning on its trajectory's energy.", "known_errors": ["Against 15 barriers of small molecules on Ru, Rh, Ir and NiAl, derived from measurements (three are those of functionals that match molecular beams, one of them RPBE), the mean absolute error was 0.41 eV (46% of the mean size) in rev-vdW-DF2, 0.50 (55%) in r²SCAN+rVV10, 0.35 (39%) in optB88-vdW and 0.16 (18%) in RPBE. On average rev-vdW-DF2 put the 7 from the gas 0.56 eV (77%) too low, the 5 splittings on the surface 0.29 eV (31%) too low and the 3 recombinations 0.28 eV (22%) too high. In rev-vdW-DF2, 29 differences between them of over 0.2 eV (0.87 on average) were 58% off, and 86% had the right sign. So rev-vdW-DF2 missed our pass mark (0.2 eV and 25%, with differences under 50% off and 85% right in sign). RPBE met it. Trends between faces are barely tested. No measured case had a halogen, a precursor or a large ligand, or was on Mo or a silicide.", "In all 26 whole reactions that were checked against tabulated enthalpies (of metal halides, carbonyls and RuO₄), all four methods put the way from the gaseous precursor to the film too far uphill, by a mean 1.6 to 1.9 eV a molecule (47% to 57% of the mean size). Their spread doesn't show this error, and how it's shared among the steps is unknown.", "A random 162 steps were searched again on PET-MAD alone, about three times as hard and from another seed. In rev-vdW-DF2 its top was over 0.1 eV lower (about 14% of a typical barrier) in 24, and that much higher in 11. Only 10 of the lower ones were converged saddles that lead to the products, and those were at most 0.5 eV lower.", "As a test of the program alone, VASP made r²SCAN+rVV10 single points on the same structures for 1099 steps of smaller fragments without spin. Its barriers differed from our DFT code's by a mean 0.004 eV (0.6% of their mean size), and by at most 0.03."], "outcome": "The top is a saddle that was converged on DFT's forces, with a negative curvature along its mode. DFT relaxations from its two sides gave the structures before and after it. Those could stop at 0.05 eV/Å, so either may be a shelf and no true minimum.", "top_above_the_reactants_eV": {"rev-vdW-DF2": 0.05, "r²SCAN+rVV10": 0.08, "optB88-vdW": 0.08, "RPBE": 0.23, "range": "0.18 eV, 164% of their mean size (0.03 eV without RPBE)"}, "top_above_the_free_molecule_eV": {"rev-vdW-DF2": -2.04, "r²SCAN+rVV10": -2.4, "optB88-vdW": -1.92, "RPBE": -1.24, "range": "1.16 eV, 61% of their mean size (0.48 eV without RPBE)", "signs": "agree"}, "reaction_energy_eV": {"rev-vdW-DF2": -0.1, "r²SCAN+rVV10": -0.16, "optB88-vdW": -0.02, "RPBE": 0.12, "range": "0.28 eV, of values near zero (0.14 eV without RPBE)", "signs": "differ, but only by RPBE's"}, "rates": {"about": "By transition-state theory, at kT/h over the highest in free energy of the top and the two sides, with no tunnelling, diffusion or count of equivalent paths. Where two fragments meet, a constant is per site, and is to be multiplied by both coverages. The adsorbate's atoms vibrate harmonically on a rigid slab, with imaginary modes and those under 50 cm⁻¹ raised to that, which understates the entropy of what is loosely bound.", "°C": [200, 300, 400], "forward": {"rev-vdW-DF2_zero_point_change_to_the_top_eV": -0.03, "rev-vdW-DF2_prefactor_over_the_top_at_300_°C_per_s": "3.7e+12", "log10_rate_constant_per_s": {"rev-vdW-DF2": [12.3, 12.4, 12.5], "r²SCAN+rVV10": [12.0, 12.1, 12.2], "optB88-vdW": [12.0, 12.1, 12.2], "RPBE": [10.4, 10.8, 11.1], "range": [1.9, 1.6, 1.4], "range_without_RPBE": [0.3, 0.3, 0.3]}}, "backward": {"rev-vdW-DF2_zero_point_change_to_the_top_eV": 0.0, "rev-vdW-DF2_prefactor_over_the_top_at_300_°C_per_s": "1.2e+12", "log10_rate_constant_per_s": {"rev-vdW-DF2": [10.4, 10.7, 10.9], "r²SCAN+rVV10": [9.5, 10.0, 10.3], "optB88-vdW": [11.0, 11.2, 11.3], "RPBE": [10.8, 11.1, 11.2], "range": [1.5, 1.2, 1.0], "range_without_RPBE": [1.5, 1.2, 1.0]}}, "from_the_gas": {"about": "Of an ideal gas that is trapped at every collision, and then either leaves or takes this step, on 15 sites a nm².", "collisions_per_site_and_s_at_10_Pa": [6500.0, 5900.0, 5400.0], "log10_chance_per_collision": {"rev-vdW-DF2": [0.0, 0.0, 0.0], "r²SCAN+rVV10": [0.0, 0.0, 0.0], "optB88-vdW": [0.0, 0.0, 0.0], "RPBE": [0.0, 0.0, 0.0], "range": [0.0, 0.0, 0.0], "range_without_RPBE": [0.0, 0.0, 0.0]}}}, "in_rev-vdW-DF2": {"apart": {"AlH2I*": "Al to 2 Al and 2 Ni; H to 1 Ni; H to 1 Al", "AlH2*": "Al to 2 Al and 2 Ni; H to 1 Ni", "I*": "I to 2 Al and 2 Ni"}, "along_the_path": {"before": {"eV_against_the_top_on_the_structures_mesh": -0.03, "parting_Al1–I4_Å": 2.7, "bonded": "Al to 2 Al and 2 Ni; H to 1 Ni; I to 1 Al"}, "top": {"eV_against_the_top_on_the_structures_mesh": 0.0, "parting_Al1–I4_Å": 2.96, "bonded": "Al to 2 Al and 2 Ni; H to 1 Ni; I to 1 Al"}, "after": {"eV_against_the_top_on_the_structures_mesh": -0.15, "parting_Al1–I4_Å": 3.84, "bonded": "Al to 2 Al and 2 Ni; H to 1 Ni; I to 2 Al and 2 Ni"}}, "at_the_top": {"bonds_to_the_slab_Å": {"Al1–Ni(s)": [2.39, 2.45], "Al1–Al(s)": [2.78, 2.95], "H2–Ni(s)": [1.56], "I4–Al(s)": [2.78]}, "own_bonds_Å": {"Al1–H2": 1.85, "Al1–H3": 1.58, "Al1–I4": 2.96}, "bader_charge_e": 0.12, "bader_charges_e": {"Al1": 1.84, "H2": -0.47, "H3": -0.68, "I4": -0.57}, "work_function_eV": {"clean": 4.89, "with_it": 4.89}, "d_band_centre_of_the_bonded_atoms_when_clean_eV": -1.53, "largest_move_of_a_slab_atom_Å": 0.18, "wavenumbers_cm-1": "24i 20 92 156 165 278 345 437 466 912 1575 1884", "structure_Å": "Al1 0.00 0.00 1.87; H2 -1.01 -1.52 1.54; H3 0.53 -0.16 3.36; I4 -2.47 1.50 2.51; Al(s) 1.77 -1.38 -0.04; Al(s) -1.64 1.04 -0.11; Ni(s) -0.78 -1.37 0.00; Ni(s) 0.86 0.96 -0.14"}}, "notes": ["No barrier was sought between the gas and its adsorbed state."], "run_times": ["a search for a fragment's poses with the learned potential PET-MAD (68 atoms): 166 s on 16 vCPUs (AMD EPYC).", "a search for a step's saddles with the learned potential PET-MAD (68 atoms): 516 s on 16 vCPUs (AMD EPYC).", "rev-vdW-DF2 search for a saddle and its ends in our DFT code, with the learned potential PET-MAD choosing the steps, 2 runs (68 atoms): 206 to 323 s each on 16 vCPUs (AMD EPYC).", "rev-vdW-DF2 relaxation of a slab in our DFT code (64 atoms): 23 s on 16 vCPUs (AMD EPYC).", "rev-vdW-DF2 single point on a slab in our DFT code, with a search for lower electronic states, 3 runs (64 to 68 atoms): 11 to 158 s each on 16 vCPUs (AMD EPYC).", "r²SCAN+rVV10 single point on a slab in our DFT code, with a search for lower electronic states, 2 runs (64 to 68 atoms): 71 to 140 s each on 16 vCPUs (AMD EPYC).", "optB88-vdW single point on a slab in our DFT code, with a search for lower electronic states, 2 runs (64 to 68 atoms): 18 to 40 s each on 16 vCPUs (AMD EPYC).", "RPBE single point on a slab in our DFT code, with a search for lower electronic states, 2 runs (64 to 68 atoms): 17 to 30 s each on 16 vCPUs (AMD EPYC).", "searches for saddles and their ends with a learned potential, and not DFT (68 atoms): 12 s on one shared H100.", "rev-vdW-DF2 force constants of an adsorbate by finite differences in our DFT code (68 atoms): 292 s on 16 vCPUs (AMD EPYC)."]}